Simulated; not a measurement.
{"material": "amorphous As₁₉P₁₅Sb₁₀Te₅₆", "family": "selector and phase-change alloys", "design": {"base": "Te", "second": "Sb", "second_percent": 10, "third": "P", "third_percent": 15, "fourth": "As", "fourth_percent": 19}, "nominal_atomic_percent": {"As": 19.0, "P": 15.0, "Sb": 10.0, "Te": 56.0}, "method": "One cell of this glass, which learned potentials quenched from the melt and DFT then relaxed. One cell's values scatter about the glass's. The melts were cooled under a load, which was chosen to bring six trial glasses near their measured densities. So fast a quench leaves more disorder than a real glass has, and the composition may really crystallise or unmix. VASP then calculated the cells in r²SCAN+rVV10 at one k-point, without spin. A cell counts as relaxed if no force is over 0.15 eV/Å. A learned potential proposes how the ions follow a strain or a field, and directions in which it slides are pinned. That can leave one cell's modulus a fifth too high. The moduli are Voigt's averages, an upper bound. Neighbours are counted within 0.4 Å of the sum of their covalent radii but not across four-membered rings, and their means are over the atoms. The mean bond length averages each kind of bond's median. The formation energy is from the elements' crystals and molecules, whose runs had their own cutoff and k-meshes, with no correction. The electrons' responses are plain r²SCAN's. The spectrum is of independent electrons on a finer mesh, with the empty bands raised by HSE06's shift. Tauc's line is fitted where α is 100,000 to 400,000 per cm. The index is at 1550 nm, from that spectrum alone. The index leaves out the defects' absorption, below the Tauc gap or under 0.25 eV in r²SCAN. A nearly gapless cell's index can be a fifth from the others'.", "check_against_measurements": {"summary": "Against measurements on chalcogenide films and glasses, this method's mean error, and its root-mean-square error in a change, were: density 3% low and 4% (32 cases, and 1 with no value); Young's modulus 14% low and 20% (32 cases); index 7% high and 11% (18 cases); dielectric constant κ 4% high and 24% (8 cases, and 2 with no value); Tauc gap 22% low and 29% (27 cases). Over amorphous materials of all sorts, they were 1% high and 2% for 50 bond lengths, and 1% high and 13% for 53 coordination numbers. Between like materials the Tauc gap did no better than predicting no change. There were too few cases to judge dielectric constant κ. No formation energy or thermal conductivity was compared.", "properties": {"density": {"bar": "met", "least_change_taken_as_resolved": "10%"}, "Young's modulus": {"bar": "missed, with an error in a change of 20%, against a bar of 13% and 44% for predicting no change", "least_change_taken_as_resolved": "22%"}, "refractive index": {"bar": "missed, with an error in a change of 11%, against a bar of 3.5% and 22% for predicting no change", "least_change_taken_as_resolved": "13%"}, "mean bond length": {"bar": "missed, with an error in a change of 2.7% among films, against a bar of 2% and 22% for predicting no change", "least_change_taken_as_resolved": "4%"}, "mean coordination number": {"bar": "missed, with an error in a change of 13% (15% among films), against a bar of 10% and 69% for predicting no change", "least_change_taken_as_resolved": "17%"}}, "failed": {"Tauc gap, between like materials": "an error in a change of 29%, against a bar of 9% and 24% for predicting no change"}}, "atoms_in_the_cell": {"As": 19, "P": 15, "Sb": 10, "Te": 56}, "density_g_per_cm3": 5.317, "youngs_modulus_gpa": 19.983, "mean_coordination": 2.52, "mean_bond_length_angstrom": 2.668, "formation_energy_ev_per_atom": 0.108, "bulk_modulus_gpa": 16.896, "shear_modulus_gpa": 7.669, "failures": [], "structure_from_the_learned_potential": {"cubic_cell_side_angstrom": 14.525, "positions_angstrom": {"As": [[11.349, 7.008, 13.633], [10.416, 12.668, 4.771], [9.388, 7.525, 5.711], [12.605, 1.005, 7.385], [8.265, 6.758, 0.946], [8.772, 9.349, 13.014], [1.005, 14.403, 9.02], [2.426, 14.409, 12.024], [11.477, 6.75, 6.789], [10.417, 3.666, 9.47], [10.656, 0.269, 1.975], [4.858, 3.658, 3.67], [0.413, 7.457, 0.297], [3.049, 9.192, 6.14], [10.63, 0.223, 10.534], [3.66, 0.216, 5.831], [8.477, 7.13, 11.871], [10.886, 10.183, 4.536], [2.894, 6.747, 5.687]], "P": [[11.232, 2.402, 11.306], [4.3, 9.61, 3.209], [5.22, 9.462, 5.248], [13.286, 2.334, 10.45], [8.059, 10.677, 6.449], [11.508, 12.72, 2.683], [2.381, 12.076, 4.082], [2.204, 9.795, 4.011], [9.974, 9.59, 6.621], [3.236, 12.424, 6.12], [13.292, 0.337, 9.508], [9.328, 5.769, 13.611], [6.691, 10.332, 12.711], [4.481, 11.903, 3.306], [5.25, 11.723, 5.446]], "Sb": [[13.417, 7.414, 5.022], [0.105, 12.877, 0.396], [14.089, 9.48, 8.683], [2.061, 10.429, 12.055], [4.11, 6.709, 1.471], [1.442, 7.149, 10.91], [6.316, 1.587, 9.74], [8.65, 13.347, 0.85], [7.455, 11.926, 10.006], [4.325, 12.332, 0.441]], "Te": [[12.308, 4.685, 3.243], [2.394, 3.578, 4.664], [1.301, 2.786, 2.244], [13.91, 5.333, 10.184], [5.596, 6.294, 3.911], [13.461, 9.213, 1.876], [4.413, 0.415, 3.329], [2.466, 5.879, 13.211], [2.44, 0.373, 0.14], [5.193, 8.823, 11.278], [13.273, 5.381, 14.458], [7.794, 4.113, 6.341], [0.143, 1.951, 12.519], [4.173, 6.171, 7.94], [8.909, 12.724, 7.678], [4.404, 12.563, 12.049], [4.757, 2.274, 12.04], [7.871, 12.485, 3.449], [2.143, 10.496, 9.177], [10.123, 3.385, 1.157], [7.95, 6.587, 7.713], [4.867, 13.497, 8.998], [12.449, 10.821, 14.399], [11.256, 13.424, 12.836], [12.664, 0.896, 14.269], [7.229, 1.21, 3.992], [5.884, 9.855, 0.491], [10.003, 1.469, 7.819], [2.009, 10.697, 0.824], [10.128, 1.224, 4.402], [8.025, 4.026, 10.397], [0.602, 6.249, 6.929], [13.856, 13.235, 3.386], [0.363, 12.693, 11.986], [8.059, 0.016, 11.412], [12.92, 12.981, 6.514], [1.538, 6.65, 2.636], [13.434, 2.038, 3.456], [8.242, 2.796, 13.65], [11.44, 6.429, 10.821], [2.585, 3.584, 10.77], [9.992, 10.64, 11.055], [6.179, 0.159, 6.69], [6.729, 9.561, 8.256], [1.882, 2.199, 8.391], [14.077, 8.896, 12.12], [12.508, 11.825, 9.103], [6.695, 0.853, 0.466], [14.117, 10.051, 5.888], [5.081, 3.661, 7.214], [5.921, 6.469, 12.443], [11.271, 4.322, 5.853], [8.954, 9.858, 2.767], [8.099, 4.706, 2.571], [10.635, 7.516, 1.913], [4.272, 3.848, 1.086]]}}, "structure_relaxed_by_dft": {"cubic_cell_side_angstrom": 14.739, "positions_angstrom": {"As": [[11.763, 7.096, 13.585], [10.603, 12.985, 5.077], [9.478, 7.654, 5.913], [12.855, 1.118, 7.591], [8.696, 7.159, 0.735], [9.144, 9.689, 13.293], [0.984, 0.125, 8.955], [2.582, 14.494, 12.199], [11.685, 6.889, 6.828], [10.644, 3.551, 9.565], [10.871, 0.207, 2.099], [5.035, 3.779, 3.68], [0.522, 7.3, 0.144], [3.08, 9.179, 6.3], [10.758, 0.069, 10.634], [3.544, 0.088, 5.731], [8.824, 7.517, 12.052], [10.991, 10.441, 4.981], [2.96, 6.715, 5.786]], "P": [[11.335, 2.248, 11.436], [4.058, 9.484, 3.274], [5.172, 9.537, 5.28], [13.407, 2.332, 10.689], [8.065, 10.805, 6.609], [11.691, 12.921, 2.943], [2.278, 11.978, 4.3], [2.023, 9.718, 4.239], [9.939, 9.698, 6.978], [3.43, 12.476, 6.142], [13.519, 0.37, 9.712], [9.68, 5.999, 13.689], [7.034, 10.703, 13.193], [4.213, 11.682, 3.253], [5.312, 11.8, 5.231]], "Sb": [[13.645, 7.641, 5.085], [0.096, 13.066, 0.371], [14.131, 9.669, 8.815], [2.05, 10.606, 12.093], [4.214, 6.82, 1.506], [1.535, 7.316, 10.948], [6.617, 1.792, 9.867], [8.971, 13.378, 0.964], [7.073, 12.301, 9.932], [4.388, 12.467, 0.563]], "Te": [[12.538, 4.745, 3.295], [2.599, 3.541, 4.675], [1.345, 2.77, 2.261], [14.234, 5.348, 10.472], [5.642, 6.396, 3.983], [13.279, 9.224, 1.881], [4.455, 0.34, 3.281], [2.459, 6.094, 13.403], [2.462, 0.357, 0.04], [5.514, 9.229, 11.776], [13.436, 5.363, 14.615], [7.826, 4.194, 6.378], [0.081, 1.83, 12.763], [4.255, 6.218, 8.017], [8.765, 12.966, 7.74], [4.527, 12.653, 12.305], [4.984, 2.337, 12.146], [8.005, 12.788, 3.56], [1.897, 10.887, 9.216], [10.246, 3.458, 1.115], [8.384, 6.345, 7.998], [4.791, 13.989, 9.189], [12.656, 10.995, 14.587], [11.392, 13.449, 12.845], [12.71, 0.805, 14.386], [7.216, 0.992, 4.01], [6.204, 10.193, 0.737], [10.186, 1.52, 7.821], [2.037, 10.84, 0.714], [10.185, 1.299, 4.434], [8.293, 4.133, 10.571], [0.575, 6.411, 6.984], [14.086, 13.511, 3.437], [0.412, 12.919, 12.099], [8.165, 14.718, 11.462], [13.059, 13.305, 6.723], [1.57, 6.651, 2.523], [13.735, 1.999, 3.457], [8.464, 2.503, 13.9], [11.837, 6.592, 10.912], [2.679, 3.561, 11.111], [9.976, 10.966, 11.15], [5.968, 0.241, 6.765], [6.398, 9.858, 8.169], [1.779, 2.549, 8.617], [14.37, 9.003, 12.186], [12.334, 11.869, 9.103], [6.936, 0.54, 0.405], [14.268, 10.297, 6.008], [5.105, 3.687, 7.288], [6.385, 6.806, 12.699], [11.402, 4.463, 5.835], [9.069, 9.956, 3.208], [8.431, 5.131, 2.402], [10.845, 7.673, 2.381], [4.514, 3.968, 1.101]]}}, "run_times": ["melt and quench on a learned NEP in LAMMPS, and an anneal on PET-MAD-S 1.6, 6 runs (100 atoms): 841 to 1,252 s each on 4 vCPUs (AMD EPYC).", "r²SCAN+rVV10 relaxation in VASP, 6 runs (100 atoms): 1,027 to 2,634 s each on 16 vCPUs (AMD EPYC).", "r²SCAN response to a field in VASP, with no result, 2 runs: 106 to 112 s each on 16 vCPUs (AMD EPYC).", "r²SCAN+rVV10 elastic constants in VASP, 6 runs (100 atoms): 1,268 to 1,804 s each on 16 vCPUs (AMD EPYC, Intel Xeon).", "HSE06 levels in VASP, 4 runs (100 atoms): 197 to 233 s each on 16 vCPUs (AMD EPYC, Intel Xeon).", "r²SCAN optical spectrum in VASP, 4 runs (100 atoms): 776 to 1,381 s each on 16 vCPUs (AMD EPYC).", "r²SCAN response to a field in VASP, 2 runs (100 atoms): 2,810 to 6,985 s each on 16 vCPUs (AMD EPYC).", "r²SCAN+rVV10 force constants in VASP, 2 runs (100 atoms): 630 to 753 s each on 16 vCPUs (AMD EPYC, Intel Xeon)."]}